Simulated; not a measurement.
{"formula": "RbCdRhCl6", "space_group": "P312", "property": "electric field gradients and quadrupole couplings", "method": {"name": "r²SCAN+rVV10", "program": "dft", "known_error": "In our tests on 74 crystals, 83 quadrupole couplings of various elements lay typically 10% from the measured ones, and within 25% four times in five, though small ones can be far off."}, "notes": ["The gradients are for atoms at rest. Vzz is the tensor's principal value of largest size. A coupling is the size of eQVzz/h, for the isotope's tabulated quadrupole moment Q (Stone, IAEA, INDC(NDS)-0833, 2021).", "The remaining notes are on the crystal's structure and ground state.", "In our tests on compounds of Rh, Ir, Pd, Pt or Au with oxygen or a halogen, the gap in r²SCAN+rVV10 was typically 30 to 50% narrower than HSE06's, which may itself be too wide."], "structure": {"cell": {"a": 6.466, "c": 7.169}, "sites": [["Rb", "1a", 0, 0, 0], ["Cd", "1d", "1/3", "2/3", 0.5], ["Rh", "1f", "2/3", "1/3", 0.5], ["Cl", "6l", 0.3787, 0.0325, 0.6916]], "relaxed_in": "r²SCAN+rVV10", "starting_structure": "a calculated one from the Alexandria database"}, "values": {"sites": {"Rb": {"Vzz_1e21_V_per_m2": -3.62, "asymmetry": 0.0, "isotope": "87Rb", "quadrupole_coupling_size_MHz": 11.7, "highest_NQR_line_MHz": 5.85}, "Cd": {"Vzz_1e21_V_per_m2": 3.29, "asymmetry": 0.0}, "Rh": {"Vzz_1e21_V_per_m2": 0.67, "asymmetry": 0.0}, "Cl": {"Vzz_1e21_V_per_m2": 16.9, "asymmetry": 0.69, "Vzz_axis": "towards a neighbouring Rh", "isotope": "35Cl", "quadrupole_coupling_size_MHz": 33.4, "highest_NQR_line_MHz": 17.9}}}, "ground_state": {"method": "r²SCAN+rVV10", "program": "dft", "energy_above_hull_meV_per_atom": 37, "magnetic_order": "none"}, "notes_on_the_results": {"notes": ["By Löwdin's projections, Cl's p orbital along the axis of Vzz holds 1.64 electrons, and the two across it 1.94 each on average. These counts move charge from anions to cations, so they compare only between sites with like neighbours, and to about 0.03 electron. In our tests such counts followed large changes of a gradient, but not always those of about 10%."]}, "run_times": {"this_property": ["r²SCAN+rVV10 single point with electric field gradients (9 atoms, 192 k-points): 30 s on 4 vCPUs (Intel Xeon).", "r²SCAN+rVV10 single point (9 atoms, 192 k-points): 20 s on 4 vCPUs (AMD EPYC).", "Together these used 3.3 vCPU-minutes."]}}